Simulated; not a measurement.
{"formula": "C21H14BrClN2", "space_group": "P-1", "property": "point defect", "of": {"defect": "C vacancy", "site": ["C", "2i", 0.4392, 0.2132, 0.1676]}, "method": {"name": "r²SCAN+rVV10 supercell at one k-point, searched from several starting structures in PBEsol, corrected for its size, and set against HSE06's band edges", "program": "VASP 6.6.1, with our DFT code for the band edges and the permittivity, and pydefect 0.10.1 for the correction"}, "notes": ["The remaining notes are on the crystal's structure and ground state.", "In a crystal of molecules, the gap in r²SCAN+rVV10 was typically 35 to 45% narrower than by G₀W₀ in our tests."], "caution": "Some of these results are doubtful; see the notes after them.", "structure": {"cell": {"a": 5.809, "b": 8.802, "c": 16.182, "alpha": 85.43, "beta": 85.9, "gamma": 87.03}, "sites": [["C", "2i", 0.0049, 0.2645, 0.3325], ["C", "2i", 0.026, 0.6347, 0.2248], ["C", "2i", 0.0442, 0.0752, 0.851], ["C", "2i", 0.0648, 0.6368, 0.7327], ["C", "2i", 0.1664, 0.8447, 0.1353], ["C", "2i", 0.1757, 0.3395, 0.3689], ["C", "2i", 0.1865, 0.2877, 0.762], ["C", "2i", 0.19, 0.6022, 0.8778], ["C", "2i", 0.2029, 0.6991, 0.1734], ["C", "2i", 0.2205, 0.142, 0.8], ["C", "2i", 0.2253, 0.6608, 0.7952], ["C", "2i", 0.2276, 0.1691, 0.4968], ["C", "2i", 0.3092, 0.2844, 0.4392], ["C", "2i", 0.3352, 0.6365, 0.9375], ["C", "2i", 0.3536, 0.1161, 0.5635], ["C", "2i", 0.352, 0.7053, 0.4825], ["C", "2i", 0.413, 0.7529, 0.7735], ["C", "2i", 0.4392, 0.2132, 0.1676], ["C", "2i", 0.4362, 0.8213, 0.4272], ["C", "2i", 0.4813, 0.2709, 0.0858], ["C", "2i", 0.4795, 0.6538, 0.5493], ["H", "2i", 0.0509, 0.8496, 0.6519], ["H", "2i", 0.0446, 0.5322, 0.8965], ["H", "2i", 0.0719, 0.9614, 0.8807], ["H", "2i", 0.0626, 0.1214, 0.4896], ["H", "2i", 0.1906, 0.6555, 0.4728], ["H", "2i", 0.3028, 0.8957, 0.0947], ["H", "2i", 0.3031, 0.5937, 1.0017], ["H", "2i", 0.322, 0.3402, 0.7215], ["H", "2i", 0.2911, 0.0265, 0.6079], ["H", "2i", 0.2942, 0.1422, 0.1853], ["H", "2i", 0.3671, 0.636, 0.1644], ["H", "2i", 0.3851, 0.0808, 0.7896], ["H", "2i", 0.4154, 0.564, 0.5932], ["H", "2i", 0.4448, 0.7981, 0.7097], ["N", "2i", 0.0638, 0.4891, 0.2677], ["N", "2i", 0.2101, 0.4768, 0.3294], ["Br", "2i", 0.2896, 0.2184, 0.0029], ["Cl", "2i", 0.2735, 0.8916, 0.3454]], "relaxed_in": "r²SCAN+rVV10", "starting_structure": "a measured one from the Crystallography Open Database"}, "values": {"host_band_gap_eV": 4.02, "stable_charges": [0], "further_charges_may_be_stable": true, "transition_levels": [], "formation_energy_with_fermi_level_at_valence_band_top_eV": {"+1": 1.06, "0": 0.87, "-1": 5.13}, "formation_energy_with_fermi_level_in_mid_gap_eV": 0.87, "growth_for_these_energies": {"chemical_potentials_from_elements_at_0_K_eV": {"C": 0.0}, "in_equilibrium_with": ["the phases into which the crystal would decompose, in its place", "elemental C", "solid CH₄ from the Materials Project"]}}, "ground_state": {"method": "r²SCAN+rVV10", "program": "our DFT code", "energy_above_hull_meV_per_atom": 283, "magnetic_order": "none"}, "notes_on_the_results": {"notes": ["Charges from +2 to −2 were calculated, in a supercell of 156 atoms whose images lie 10.3 Å apart. There, at one mean-value k-point, away from Γ, VASP relaxed twelve defect structures with PBEsol, and then, with r²SCAN+rVV10, the best at each charge that the defect held. A relaxation stops, often at its first step in the second functional, once it is predicted to gain under 4 meV more in the first or 8 meV in the second, and that gain is counted. One that runs out of steps may have up to 50 meV left. The size correction (after Kumagai and Oba) uses a static permittivity of 2.6 to 4.2 by axis. Of three sites it is on the one that is lowest at a charge of 0, by 0.26 and 2.11 eV in PBEsol. Its other charges were started only there, and on another site its levels may differ. Of the 21 sites that C has, only three were calculated.", "Aligned by the mean electrostatic potential, HSE06's valence-band top lies 0.35 eV below r²SCAN+rVV10's, and its conduction-band bottom 0.36 eV above r²SCAN+rVV10's, whose gap is 3.30 eV with the supercell's settings. Unless it is said below, a deep level stays put while those edges move, so its depth changes by that edge's shift.", "The defect seems to be neutral at every Fermi level, with no level in the gap. No positive state was found to be stable in the gap (though the crossing (+1/0) lies only 0.19 eV inside the valence band). No negative state was found to be stable in the gap (though the crossing (0/−1) lies only 0.24 eV inside the conduction band).", "At a charge of 0, one H atom nearby moves 2.2 Å, into the empty site, and then has 1 C at 1.11 Å, while one other H atom moves 1.3 Å towards the site, and 3 atoms have between them formed 1 C–H bond of 1.11 Å and 1 C–C bond of 1.50 Å.", "By these energies the crystal can't form from Br₂, Cl₂, H₂ and N₂ at 1000 K and 1 bar (−1.08 eV for Br, −1.20 eV for Cl, −0.71 eV for H and −1.03 eV for N), so, of the growths that its competing phases allow, the one that needs the least of those gases is taken, whether or not it is the best. These energies put the crystal 283 meV per atom above its competing phases of other formulas, so it is taken as level with them, which narrows the chemical potentials' range or fixes them.", "A separate search, for the crystal's doping limits, found this defect lower, with a formation energy at the valence-band top of 3.54 eV at a charge of −1 and 6.88 eV at −2, though perhaps on another site. So a stable charge or a level may be missing or wrong here.", "With the Fermi level at the valence-band top, the formation energy is 9.93 eV at a charge of −2. By these runs that charge is never stable, and in a larger cell the defect may not keep it.", "No growth is in equilibrium with so unstable a crystal. Its own atoms' chemical potentials are on average 0.28 eV higher than those that are used, and one element's may be many times that, which would shift the formation energies, but not the levels.", "At a charge of +1 and −1, where it isn't stable, the last carriers may be the band's own, which only so small a cell holds near the defect. Only the nearest neighbours are listed, so longer bonds may be left out. HSE06 often makes so wide a gap too narrow, by a few tenths of an eV or, in the widest, by over 2 eV, so levels may lie further from one edge or both than is given, and one just inside the true gap may be missed. The edges' error also passes into the formation energies of charged states, and of those with a shallow or localised carrier.", "The remaining notes are on the crystal's structure and ground state.", "Its volume ends 7% smaller than in the measured structure from which it began. The calculation leaves out thermal and zero-point expansion."], "on_the_method": {"known_error": "This sort of defect wasn't checked systematically, but donors' levels deeper than 0.1 eV were 0.4 eV from measured ones on average, and anion vacancies' 0.6 eV; formation energies were 0.5 eV off for Schottky and Frenkel pairs, nearly all in halides, and a like calculation of neutral oxygen vacancies was 0.8 eV off."}}, "run_times": {"this_property": ["Our DFT code, r²SCAN single point, 2 runs (78 atoms): 12 s (12 k-points) and 40 s (56 k-points) on 16 vCPUs (Intel Xeon).", "Our DFT code, r²SCAN single point with band energies, 4 runs (78 atoms): from 16 s (24 k-points, bands at 4 k-points) to 74 s (12 k-points, bands at 59 k-points) on 16 vCPUs (Intel Xeon), summing to 2.6 min.", "Our DFT code, HSE06 single point with band energies (78 atoms, 8 k-points, bands at 4 k-points): 5.5 min on 32 vCPUs (Intel Xeon).", "Our DFT code, r²SCAN DFPT Γ-point phonons, permittivity and Born charges with their ground state (78 atoms, 12 k-points, further k-points of its own for the field's response): 4.8 min on 16 vCPUs (Intel Xeon).", "pydefect, finite-size charge corrections, 11 runs: 2 to 4 s each on 4 vCPUs, summing to 29 s.", "Its runs, timed or not, include those on the perfect crystal, and any on an element, but not those behind its hull of competing phases."]}}